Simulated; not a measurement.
{"formula": "Ba4Zn3", "space_group": "R-3m", "property": "magnetic ground state among collinear orders", "method": {"name": "r²SCAN", "program": "dft", "known_error": "On metals with no moment on V to Ni or in an f shell in our tests, it told rightly whether a magnet has a net moment or is an antiferromagnet in 4 of 7, gave moments to 7 of 18 that have no magnetic order, and made weak magnets' moments several times too large. Its competing phases and elements may have used any of our builds. Put on one zero, their energies agreed within 0.13 meV per atom in nine of ten, but about one magnetic run in fifty ended in another state."}, "notes": ["The moments are spins alone, and a site's is that within a sphere whose radius is about 0.4 of its atom's shortest bond.", "A label such as Zn1 counts that element's sites, in the structure's order.", "The polarisation is averaged over about 0.1 eV."], "caution": "Some of these results are doubtful; see the notes after them.", "values": {"magnetic_order": "ferromagnetic", "kind_of_order_is_decided_in_this_method": false, "net_moment_μB_per_formula_unit": 0.17, "magnetisation_T": 0.007, "site_moments_μB": {"Zn1": -0.04, "Zn2": 0.07}, "spin_polarisation_at_fermi_level_percent": 1, "list_of_orders": [{"order": "parallel spins", "energy_meV_per_magnetic_atom": 0}, {"order": "no moments", "energy_meV_per_magnetic_atom": 3.1}]}, "structure": {"cell": {"a": 5.782, "c": 28.247}, "sites": [["Ba", "6c", 0, 0, 0.1228], ["Ba", "6c", 0, 0, 0.3729], ["Zn", "3a", 0, 0, 0], ["Zn", "6c", 0, 0, 0.2506]], "relaxed_in": "r²SCAN", "starting_structure": "a calculated one from the Alexandria database"}, "ground_state": {"method": "r²SCAN", "program": "dft", "energy_above_hull_meV_per_atom": 57}, "notes_on_the_results": {"notes": ["By their coarse meshes of k-points, the list's energies can be several meV off.", "The magnetic order is undecided, since the lowest states are too close to rank with confidence. The values are for one of them. DFT often gives a metal weak moments that the real one lacks, so this one's may not be real.", "No state is clearly lower than this one, of those found from seven collinear starts. The list's distances and energies, per Zn, are from rougher runs with fewer k-points, on the structure relaxed from parallel spins. With the two compared states relaxed and with the full k-points, the best other state lies 3.4 meV per Zn higher. One rougher run, whose opposed spins are slight within the atomic spheres, ended 1.1 meV per Zn above parallel spins, and isn't counted among the other states."]}}